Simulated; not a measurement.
{"formula": "NiSO4", "space_group": "P2_1/m", "property": "band gap", "method": {"name": "HSE06, without phonons or spin–orbit coupling", "program": "dft", "known_error": "In our tests on 44 magnetic insulators of 3d metals, HSE06 missed the measured gap, mostly an edge of absorption, by 0.7 eV on average, and was usually too wide."}, "notes": ["Excitations within a partly filled d shell can absorb light far below this gap.", "Coordinates of k are in the reciprocal axes of the conventional cell.", "The remaining notes are on the crystal's structure and ground state.", "r²SCAN+U+rVV10 can choose the wrong magnetic order, or give one to a crystal that really has none."], "structure": {"cell": {"a": 4.548, "b": 6.551, "c": 4.669, "beta": 99.59}, "sites": [["Ni", "2a", 0, 0, 0], ["S", "2e", 0.3856, 0.25, 0.8233], ["O", "2e", 0.2809, 0.25, 0.1184], ["O", "2e", 0.718, 0.25, 0.857], ["O", "4f", 0.2638, 0.0602, 0.6845]], "relaxed_in": "r²SCAN+U+rVV10 (U = 2.4 eV on Ni)", "starting_structure": "a calculated one from the Open Quantum Materials Database"}, "values": {"band_gap_eV": 5.13, "gap_type": "indirect", "valence_top_at": "zone-boundary point k = (0, 0, 0.5)", "conduction_bottom_at": "zone-boundary point k = (0.5, 0.5, −0.5)", "least_direct_gap_eV": 5.3, "least_direct_gap_at": "zone-boundary point k = (0.5, 0.5, −0.5)", "sizes_of_the_largest_moments_within_atomic_spheres_μB": {"Ni": 1.73}}, "measured": ["Measured on NiSO4 (CrVO4 type, Cmcm): ordered moment 2.1 μB (for Ni, neutron diffraction)."], "ground_state": {"method": "r²SCAN+U+rVV10", "program": "dft", "energy_above_hull_meV_per_atom": 122, "band_gap_eV": 3.85, "magnetic_order": "antiferromagnetic"}, "notes_on_the_results": {"notes": ["The remaining notes are on the crystal's structure and ground state.", "The crystal lies 122 meV per atom above another structure of this formula, a measured one (COD 2310561) in space group Cmcm."]}, "run_times": {"this_property": ["HSE06 single point with band energies (12 atoms, 45 k-points, bands at 8 k-points, spin-polarised): 19 s on 16 vCPUs (AMD EPYC)."]}}